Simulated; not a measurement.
{"step": "Al(CH3)2Cl2* → Al(CH3)Cl2* + CH3*", "face": "Al₃Ta(110)", "about": "Part of a network of reactions for the thermal atomic layer deposition of Al3Ta on itself. The slab was cut from the crystal at rev-vdW-DF2's lattice (a = 3.846, c = 8.550 Å), and is 8.1 Å thick, with its lowest 57% of atoms held and Al outermost. In rev-vdW-DF2 it had the lowest surface energy of 23 endings of 9 low-index faces that aren't polar, each in its smallest cell, at chemical potentials midway between those of the film's equilibria with its two neighbouring solids. In rev-vdW-DF2's tests of this slab with Cl, CO and an adatom, a finer k-mesh than the energies' moved an energy of adsorption by up to 0.01 eV (0.7%), a wider cell (where the site was the same) by 0.01 eV (0.6%), and more held layers by 0.04 eV (2.3%), where the percentages are of those energies' mean size.", "method": "Plane-wave PAW DFT in our DFT code. rev-vdW-DF2 made the structures and vibrations, from starts that learned potentials proposed, and r²SCAN+rVV10, optB88-vdW and RPBE are single points on those structures. optB88-vdW is close kin to rev-vdW-DF2, so their agreement shows little, and RPBE has no dispersion, so it binds large fragments too weakly. A star marks what is adsorbed. Each fragment is alone in its cell on a clean face, where a film that grows is crowded and rough. Energies are electronic, with no zero-point energy unless they say so. The slab is Al66Ta18, with its lowest 48 atoms held, in a cell of 1.40 nm² by 27.5 Å, with a dipole correction. Its k-mesh is 2×2 shifted for structures and 3×3 for energies, which are extrapolated from a Gaussian smearing of 0.2 eV. Each energy had a search for lower electronic states. rev-vdW-DF2's also tested for a magnet, and the other methods have spin only where it found one. Wavenumbers are with the slab held still, so by the reduced mass the stretch of a bond to one of its atoms is too low, by up to about half where that atom is much the lighter. Reactants and products are each at their lowest found, and apart, from runs that aren't among those timed here. Atoms count as bonded within 1.22 times the sum of their covalent radii plus 0.1 Å, and hollows of different stacking aren't told apart.", "search": "The learned potential PET-MAD began 18 scans and 40 guesses with the bonds half made, and refined the lowest, which it also tried at 24 other places. Another learned potential climbed from 32 copies of the lowest tops. DFT tried 3 of the lowest paths, and a lower one may exist. Moves between sites and conformers are taken to be faster than the step. One calculator jumped between all these structures, which is the likely cause of any warning on its trajectory's energy.", "known_errors": ["Against 15 barriers of small molecules on Ru, Rh, Ir and NiAl, derived from measurements (three are those of functionals that match molecular beams, one of them RPBE), the mean absolute error was 0.41 eV (46% of the mean size) in rev-vdW-DF2, 0.50 (55%) in r²SCAN+rVV10, 0.35 (39%) in optB88-vdW and 0.16 (18%) in RPBE. On average rev-vdW-DF2 put the 7 from the gas 0.56 eV (77%) too low, the 5 splittings on the surface 0.29 eV (31%) too low and the 3 recombinations 0.28 eV (22%) too high. In rev-vdW-DF2, 29 differences between them of over 0.2 eV (0.87 on average) were 58% off, and 86% had the right sign. So rev-vdW-DF2 missed our pass mark (0.2 eV and 25%, with differences under 50% off and 85% right in sign). RPBE met it. Trends between faces are barely tested. No measured case had a halogen, a precursor or a large ligand, or was on Mo or a silicide.", "In all 26 whole reactions that were checked against tabulated enthalpies (of metal halides, carbonyls and RuO₄), all four methods put the way from the gaseous precursor to the film too far uphill, by a mean 1.6 to 1.9 eV a molecule (47% to 57% of the mean size). Their spread doesn't show this error, and how it's shared among the steps is unknown.", "A random 162 steps were searched again on PET-MAD alone, about three times as hard and from another seed. In rev-vdW-DF2 its top was over 0.1 eV lower (about 14% of a typical barrier) in 24, and that much higher in 11. Only 10 of the lower ones were converged saddles that lead to the products, and those were at most 0.5 eV lower.", "As a test of the program alone, VASP made r²SCAN+rVV10 single points on the same structures for 1099 steps of smaller fragments without spin. Its barriers differed from our DFT code's by a mean 0.004 eV (0.6% of their mean size), and by at most 0.03."], "outcome": "The top is a saddle that was converged on DFT's forces, with a negative curvature along its mode. DFT relaxations from its two sides gave the structures before and after it. Those could stop at 0.05 eV/Å, so either may be a shelf and no true minimum.", "top_above_the_reactants_eV": {"r²SCAN+rVV10": 1.15, "optB88-vdW": 1.1, "RPBE": 1.01}, "reaction_energy_eV": {"rev-vdW-DF2": -0.44, "r²SCAN+rVV10": -0.49, "optB88-vdW": -0.34, "RPBE": -0.29, "range": "0.20 eV, 51% of their mean size (0.15 eV without RPBE)", "signs": "agree"}, "rates": {"about": "By transition-state theory, at kT/h over the highest in free energy of the top and the two sides, with no tunnelling, diffusion or count of equivalent paths. Where two fragments meet, a constant is per site, and is to be multiplied by both coverages. The adsorbate's atoms vibrate harmonically on a rigid slab, with imaginary modes and those under 50 cm⁻¹ raised to that, which understates the entropy of what is loosely bound.", "°C": [200, 300, 400], "forward": {"rev-vdW-DF2_zero_point_change_to_the_top_eV": -0.01, "rev-vdW-DF2_prefactor_over_the_top_at_300_°C_per_s": "1.3e+13", "log10_rate_constant_per_s": {"rev-vdW-DF2": [1.6, 3.6, 5.0], "r²SCAN+rVV10": [0.9, 3.1, 4.6], "optB88-vdW": [1.5, 3.6, 5.0], "RPBE": [2.5, 4.4, 5.7], "range": [1.6, 1.3, 1.1], "range_without_RPBE": [0.7, 0.5, 0.4]}}, "backward": {"rev-vdW-DF2_zero_point_change_to_the_top_eV": 0.01, "rev-vdW-DF2_prefactor_over_the_top_at_300_°C_per_s": "1.0e+13", "log10_rate_constant_per_s": {"rev-vdW-DF2": [-3.4, -0.6, 1.5], "r²SCAN+rVV10": [-4.7, -1.6, 0.6], "optB88-vdW": [-2.4, 0.3, 2.2], "RPBE": [-1.0, 1.4, 3.2], "range": [3.7, 3.0, 2.6], "range_without_RPBE": [2.3, 1.9, 1.6]}}}, "in_rev-vdW-DF2": {"apart": {"Al(CH3)2Cl2*": "Cl to 1 Al (×2)", "Al(CH3)Cl2*": "Al to 4 Al and 1 Ta; Cl to 1 Al (×2)", "CH3*": "C to 1 Al"}, "along_the_path": {"before": {"eV_against_the_top_on_the_structures_mesh": -1.08, "parting_Al1–C2_Å": 1.96, "bonded": "Cl to 1 Al (×2)"}, "top": {"eV_against_the_top_on_the_structures_mesh": 0.0, "parting_Al1–C2_Å": 3.59, "bonded": "C to 1 Al"}, "after": {"eV_against_the_top_on_the_structures_mesh": -1.23, "parting_Al1–C2_Å": 3.32, "bonded": "Al to 3 Al and 1 Ta; C to 1 Al; Cl to 1 Al (×2)"}}, "at_the_top": {"bonds_to_the_slab_Å": {"C2–Al(s)": [2.01]}, "own_bonds_Å": {"Al1–C6": 1.93, "Al1–Cl10": 2.13, "Al1–Cl11": 2.12}, "bader_charge_e": -0.82, "bader_charges_e": {"Al1": 2.28, "C2": -0.68, "C6": -0.74, "Cl10": -0.84, "Cl11": -0.83}, "work_function_eV": {"clean": 4.01, "with_it": 3.76}, "largest_move_of_a_slab_atom_Å": 0.3, "wavenumbers_cm-1": "38i 18 23 38 44 58 84 90 104 125 139 147 160 387 458 509 598 614 662 682 702 1133 1189 1392 1398 1399 1401 2895 2945 2970 2987 3017 3048", "structure_Å": "Al1 0.00 0.00 3.69; C2 1.45 2.98 2.31; H3 0.43 3.01 2.72; H4 1.95 2.07 2.67; H5 2.00 3.84 2.72; C6 -0.18 1.35 5.06; H7 -0.94 2.10 4.78; H8 0.77 1.87 5.24; H9 -0.51 0.87 5.99; Cl10 -1.73 -1.03 3.00; Cl11 1.82 -0.96 3.18; Al(s) 1.44 2.99 0.30"}}, "run_times": ["a search for a fragment's poses with the learned potential PET-MAD (95 atoms): 582 s on 16 vCPUs (AMD EPYC).", "a search for a step's saddles with the learned potential PET-MAD (95 atoms): 1,584 s on 16 vCPUs (AMD EPYC).", "rev-vdW-DF2 search for a saddle and its ends in our DFT code, with the learned potential PET-MAD choosing the steps, 3 runs (95 atoms): 684 to 11,485 s each on 16 vCPUs (AMD EPYC, Intel Xeon).", "rev-vdW-DF2 relaxation of a slab in our DFT code (84 atoms): 35 s on 16 vCPUs (AMD EPYC).", "rev-vdW-DF2 single point on a slab in our DFT code, with a search for lower electronic states, 3 runs (84 to 95 atoms): 17 to 535 s each on 16 vCPUs (AMD EPYC, Intel Xeon).", "r²SCAN+rVV10 single point on a slab in our DFT code, with a search for lower electronic states, 2 runs (84 to 95 atoms): 101 to 148 s each on 16 vCPUs (AMD EPYC).", "optB88-vdW single point on a slab in our DFT code, with a search for lower electronic states, 2 runs (84 to 95 atoms): 38 to 56 s each on 16 vCPUs (AMD EPYC).", "RPBE single point on a slab in our DFT code, with a search for lower electronic states, 2 runs (84 to 95 atoms): 43 to 72 s each on 16 vCPUs (AMD EPYC).", "searches for saddles and their ends with a learned potential, and not DFT (95 atoms): 10 s on one shared H100.", "rev-vdW-DF2 relaxation of a held top in our DFT code, with the learned potential PET-MAD choosing the steps (95 atoms): 149 s on 16 vCPUs (Intel Xeon).", "rev-vdW-DF2 force constants of an adsorbate by finite differences in our DFT code, 2 runs (95 atoms): 593 to 2,803 s each on 16 vCPUs (AMD EPYC, Intel Xeon)."]}